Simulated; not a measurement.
{"formula": "YScSe3", "space_group": "Cmcm", "property": "orbital make-up of the electronic states", "method": {"name": "r²SCAN, with Löwdin's projections of the states", "program": "our DFT code", "known_error": "In our tests on 61 crystals, our DFT code and VASP agreed within 0.05 eV on a centre and 1 point on a share nine times in ten, but another choice of orbitals often changes a share by 10 to 60% of itself, and typically moves a centre by 0.1 eV, or by 0.3 for an early metal's d and 0.7 for a metal's p."}, "notes": ["Our DFT code projects the states on free atoms' orbitals, made orthogonal by Löwdin's method, and our own script averages over energy, so counts and shares are approximate.", "A shell's centre is the mean energy of the middle 80% of its filled states, over all its element's atoms, and its marks are the means around their 10% and 90% points. Its count includes its share of the bonds, so a formally empty shell has one too.", "Energies are from the valence-band top, and states are counted down to −17 eV. A shell may have gaps between its marks, so its centre is a mean and needn't be a level. Weight in a distant band can pull a mark far out, and the centre too.", "The shares of the highest filled and the lowest empty state are means over any states that are degenerate with them. Those within 0.3 eV can differ, since a flatter band nearby can outweigh that state.", "The rest of the states lies in shells that aren't named, such as most elements' outer s, or in no orbital, as between the atoms. Most metals' empty p shells aren't projected on, so their neighbours' counts and shares take in part of that weight.", "The d shells of Y and Sc are wide enough to take in part of the neighbours' states, so their weight in the filled states can be too high.", "These states are calculated without spin–orbit coupling, which would split Se 4p."], "caution": "The crystal's structure or ground state is in some doubt; see the notes after the results.", "values": {"filled_shells": {"Y 4d": {"electrons_per_atom": 1.8, "centre_eV": null, "lower_mark_eV": null, "upper_mark_eV": -1.4}, "Sc 3d": {"electrons_per_atom": 1.6, "centre_eV": null, "lower_mark_eV": null, "upper_mark_eV": -1.4}, "Se 4p": {"electrons_per_atom": 4.7, "centre_eV": -2.72, "lower_mark_eV": -4.4, "upper_mark_eV": -1.2}}, "shares_within_0.3_eV_of_the_valence_band_top_percent": {"Se 4p": 92, "Sc 3d": 4, "Y 4d": 1, "the rest": 3}, "shares_within_0.3_eV_of_the_conduction_band_bottom_percent": {"Sc 3d": 52, "Y 4d": 34, "Se 4p": 9, "the rest": 5}, "shares_of_the_highest_filled_state_percent": {"Se 4p": 96, "Y 4d": 2, "the rest": 3}, "shares_of_the_lowest_empty_state_percent": {"Sc 3d": 53, "Y 4d": 35, "Se 4p": 7, "the rest": 5}}, "structure": {"cell": {"a": 3.874, "b": 12.67, "c": 9.648}, "sites": [["Y", "4c", 0, 0.2519, 0.25], ["Sc", "4a", 0, 0, 0], ["Se", "4c", 0, 0.9142, 0.25], ["Se", "8f", 0, 0.3576, 0.5627]], "relaxed_in": "r²SCAN", "starting_structure": "a calculated one, made by putting other elements into a structure from the Materials Project or the Crystallography Open Database and relaxing it with the learned potential PET-OMat"}, "ground_state": {"method": "r²SCAN", "program": "our DFT code", "energy_above_hull_meV_per_atom": 23, "magnetic_order": "none"}, "notes_on_the_results": {"notes": ["Part of Y 4d lies far down, among the s bands, which pull its lower mark down to −11.5 eV, and can pull its centre too, which comes out at −3.62 eV, so neither is given as a value.", "Part of Sc 3d lies far down, among the s bands, which pull its lower mark down to −8.7 eV, and can pull its centre too, which comes out at −2.96 eV, so neither is given as a value.", "The remaining notes are on the crystal's structure and ground state.", "In r²SCAN, a gap as narrow as this crystal's is often half the real one, or less."]}, "run_times": {"this_property": ["Our DFT code, r²SCAN single point with density of states (10 atoms, 192 k-points, 1,350-point k-mesh for the density of states): 28 s on 16 vCPUs (AMD EPYC)."]}}